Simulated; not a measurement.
{"formula": "CaZn2Si2O7·H2O", "space_group": "Aea2", "property": "vacancy", "of": {"defect": "Ca vacancy", "charge": 0}, "method": {"name": "r²SCAN supercell, relaxed in a fixed cell", "program": "dft", "known_error": "In 25 pure metals the vacancy's energy was 0.3 eV from the measured one on average and up to 1.1 eV off, and five vacancies other than O's in compounds with a gap were 0.2 to 1.1 eV too low; no alloy or metallic compound was checked, and of magnetic compounds only two oxides, whose O vacancies were 0.3 and 0.9 eV too high."}, "notes": ["It is in a supercell of 120 atoms that repeats every 10.6 Å.", "In the compound the chemical potential of Ca is at most its element's, and wherever it is lower, the vacancy costs less by as much.", "Only the neutral defect was calculated, though in a crystal with a gap a charged one may cost less.", "The remaining notes are on the crystal's structure and ground state.", "The gap in r²SCAN is typically 20 to 30% too narrow, by our tests."], "caution": "Some of these results are doubtful; see the notes after them.", "structure": {"cell": {"a": 12.492, "b": 6.292, "c": 8.537}, "sites": [["Ca", "4a", 0, 0, 0], ["Zn", "8b", 0.2472, 0.2421, 0.3824], ["H", "8b", 0.0469, 0.421, 0.8392], ["Si", "8b", 0.1183, 0.0038, 0.6227], ["O", "4a", 0, 0, 0.2684], ["O", "4a", 0, 0, 0.7133], ["O", "8b", 0.122, 0.3014, 0.0042], ["O", "8b", 0.128, 0.2243, 0.5272], ["O", "8b", 0.2069, 0.4936, 0.2628]], "relaxed_in": "r²SCAN", "starting_structure": "a measured one from the Crystallography Open Database"}, "values": {"formation_energy_with_its_atom_put_in_its_element_eV": 9.75, "element_as": "fcc Ca (space group Fm-3m)", "change_of_net_moment_muB": 0.0}, "ground_state": {"method": "r²SCAN", "program": "dft", "energy_above_hull_meV_per_atom": 2, "magnetic_order": "none"}, "notes_on_the_results": {"notes": ["With no atom moved, it would take 12.73 eV in a run without spin, and perhaps far less with spin.", "Relaxing moves the nearest atoms: 6 O by between 0.98 Å inwards and 0.11 Å outwards. That counts only the distance from the site, and the whole move is up to 1.90 Å. The distances that shorten by 0.4 Å or more, to under 3.6 Å, are 1 H–O from 3.11 to 0.98 Å, 1 O–O from 3.32 to 1.46 Å, 1 O–Si from 3.71 to 2.62 Å, 1 H–O from 3.11 to 1.63 Å, 1 H–Si from 3.33 to 2.37 Å, 1 H–Zn from 4.77 to 2.55 Å and 32 more, which may include new bonds. Further out, 3 H move by 0.9 to 2.6 Å.", "The crystal's gap in r²SCAN is 4.28 eV, and the vacancy leaves no level deep in it, and no free electrons or holes.", "A learned potential (PET-OMat) gave DFT its first guess. It also pushed the atoms around this vacancy to look for other minima, and the lowest that it reached in that way led DFT to the form that counts. Such a search can miss a still lower one. Four further starting structures for DFT had a new bond between two of the vacancy's anions. Those gave no clearly lower form. Also relaxed: the same site from its first guess, 2.14 eV higher (its largest move is H's 0.31 Å); the same site from a starting structure with bonded anions, 2.43 eV higher (its largest move is H's 1.77 Å and its shortest new contact is O–O at 1.49 Å)."]}, "run_times": {"this_property": ["The learned potential PET-OMat, relaxations of a supercell with a vacancy (119 atoms, 1 defect position): 5.4 min on 16 vCPUs (AMD EPYC).", "r²SCAN relaxation in a fixed cell, 10 runs (8 k-points): from 37 s (120 atoms, 6 steps) to 4.6 min (119 atoms, 34 steps) on 16 vCPUs (AMD EPYC), summing to 22 min.", "r²SCAN single point, 20 runs (119 atoms): from 25 s (8 k-points) to 2.0 min (8 k-points, spin-polarised) on 16 vCPUs (AMD EPYC), summing to 20 min.", "r²SCAN single point, 2 runs (30 atoms): 11 s (32 k-points) and 26 s (64 k-points) on 4 vCPUs (AMD EPYC).", "Together these used 13 vCPU-hours.", "Its runs, timed or not, include those on the perfect crystal, but not any shared ones behind its element's energy."]}}